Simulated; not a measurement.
{"formula": "Ca2TaIr4Ge3", "space_group": "P-4m2", "property": "relaxed structure and formation energy", "method": {"name": "r²SCAN", "program": "our DFT code", "known_error": "On alloys and other crystals with few anions or none in our tests, it missed measured formation enthalpies by 0.05 eV per atom and volumes by 1.5% on average. Its competing phases and elements may have used any of our builds. Put on one zero, their energies agreed within 0.13 meV per atom in nine of ten, but about one magnetic run in fifty ended in another state."}, "notes": ["A learned potential took the relaxation's first steps, and DFT finished it. No distortion of lower symmetry was looked for, except any that an order of spins or orbitals brings, so the crystal may be unstable against one.", "The values with spin–orbit coupling rest on a further run, with no atom moved. All the others leave it out. In our tests on six compounds, our DFT code and VASP differed by 0.01 eV per atom on average in the coupling's effect on the formation energy.", "The hull is built from a list of measured and predicted phases of these elements, in the same method. Most of those were relaxed by a learned potential and then loosely by DFT, which in a few left the potential's cell as it was.", "In our tests the cohesive energies of 22 transition metals missed by 0.4 eV per atom on average, and a compound carries its elements' errors in proportion.", "The states at the Fermi level are averaged over about 0.1 eV.", "A label such as Ir1 counts that element's sites, in the structure's order.", "Our list of phases has no other structure of this formula, so none was compared."], "structure": {"cell": {"a": 4.143, "c": 10.705}, "sites": [["Ca", "2g", 0, 0.5, 0.2645], ["Ta", "1a", 0, 0, 0], ["Ir", "1c", 0.5, 0.5, 0.5], ["Ir", "1d", 0, 0, 0.5], ["Ir", "2g", 0, 0.5, 0.8614], ["Ge", "1b", 0.5, 0.5, 0], ["Ge", "2g", 0, 0.5, 0.6265]], "relaxed_in": "r²SCAN", "before_relaxation": {"source": "a calculated one from the Alexandria database", "space_group": "P-4m2", "cell": {"a": 4.173, "c": 10.804}, "sites": [["Ca", "2g", 0, 0.5, 0.2641], ["Ta", "1a", 0, 0, 0], ["Ir", "1c", 0.5, 0.5, 0.5], ["Ir", "1d", 0, 0, 0.5], ["Ir", "2g", 0, 0.5, 0.8609], ["Ge", "1b", 0.5, 0.5, 0], ["Ge", "2g", 0, 0.5, 0.6272]]}}, "values": {"formation_energy_eV_per_atom": -0.702, "energy_above_hull_meV_per_atom": 41, "cohesive_energy_eV_per_atom": 5.93, "band_gap_eV": 0.0, "states_at_fermi_level_per_eV_per_atom": 0.58, "unenhanced_sommerfeld_coefficient_mJ_per_K2_per_mol_of_atoms": 1.37, "density_g_per_cm3": 11.27, "volume_Å3_per_atom": 18.38, "magnetic_order": "none", "formation_energy_with_spin_orbit_eV_per_atom": -0.692, "band_gap_with_spin_orbit_eV": 0.0, "states_at_fermi_level_with_spin_orbit_per_eV_per_atom": 0.49, "dimensions_of_bonding": 3, "is_polar": false, "nearest_neighbours_Å": {"Ir–Ge": 2.47, "Ta–Ir": 2.55, "Ca–Ge": 3.15}, "neighbours": {"Ca": "6 Ge (4 at 3.15 and 2 at 3.51 Å), 8 Ir (4 at 3.22 and 4 at 3.26 Å) and 2 Ta at 3.51 Å [1 more Ge at 3.87 Å]", "Ta": "4 Ir at 2.55 Å, 4 Ge at 2.93 Å and 4 Ca at 3.51 Å [distorted cuboctahedron]", "Ir1 and Ir2": "4 Ge at 2.47 Å, 4 Ir at 2.93 Å and 4 Ca at 3.26 Å", "Ir3": "3 Ge (1 at 2.52 and 2 at 2.55 Å), 2 Ta at 2.55 Å and 4 Ca at 3.22 Å", "Ge1": "4 Ir at 2.55 Å, 4 Ta at 2.93 Å and 4 Ca at 3.51 Å [distorted cuboctahedron]", "Ge2": "5 Ir (4 at 2.47 and 1 at 2.52 Å) and 4 Ca at 3.15 Å"}, "shortest_distances_of_other_pairs_Å": {"Ge–Ge": 3.99}, "lowest_mixture_of_other_formulas": [{"formula": "CaIr2Ge2", "space_group": "I4/mmm", "share_of_atoms": 0.375, "formation_energy_eV_per_atom": -0.736, "structure_is_from": "the Materials Project"}, {"formula": "TaIr3", "space_group": "Pm-3m", "share_of_atoms": 0.3, "formation_energy_eV_per_atom": -0.751, "structure_is_from": "the Materials Project"}, {"formula": "CaGe", "space_group": "Cmcm", "share_of_atoms": 0.25, "formation_energy_eV_per_atom": -0.757, "structure_is_from": "the Materials Project"}, {"formula": "TaIrGe", "space_group": "F-43m", "share_of_atoms": 0.075, "formation_energy_eV_per_atom": -0.703, "structure_is_from": "Alexandria"}], "energy_above_that_mixture_meV_per_atom": 41}, "notes_on_the_results": {"notes": ["The formation energy is relative to fcc Ca, bcc Ta, fcc Ir and diamond Ge.", "No lower state came from starting with parallel or opposed spins."]}, "run_times": {"relaxation_and_ground_state": ["The learned potential PET-MAD, first guess at the structure, which DFT may not use (10 atoms): 15 s on 4 vCPUs (Intel Xeon).", "Our DFT code, r²SCAN single point, 8 runs (10 atoms): from 12 s (216 k-points, light settings) to 30 s (196 k-points, spin-polarised, light settings) on 4 vCPUs (AMD EPYC), summing to 2.9 min.", "Our DFT code, r²SCAN single point, 4 runs (20 atoms, spin-polarised, light settings): from 20 s to 33 s (both of those: 108 k-points) on 16 vCPUs (AMD EPYC), summing to 1.7 min.", "Our DFT code, r²SCAN relaxation (10 atoms, 196 k-points, 5 steps): 27 s on 4 vCPUs (AMD EPYC).", "Our DFT code, r²SCAN single point with band energies (10 atoms, 256 k-points, bands at 126 k-points): 13 s on 16 vCPUs (AMD EPYC).", "Our DFT code, r²SCAN single point with density of states (10 atoms, 147 k-points, 1,176-point k-mesh for the density of states): 38 s on 4 vCPUs (AMD EPYC).", "Our DFT code, r²SCAN+SOC single point with density of states (10 atoms, 147 k-points, 1,176-point k-mesh for the density of states): 33 s on 16 vCPUs (AMD EPYC).", "Together these used 56 vCPU-minutes."]}}